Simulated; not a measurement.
{"series": "The resistance of the (22-43)[1-100] symmetric tilt boundary in hcp conductors", "what_changes": "the conductor, and with it any crystal structure and the boundary's lowest form, such as which element lies on its plane", "about": "These values are gathered from the members' own records, and the series may have further members that aren't given here. A pair of members is compared in the methods that have both. The methods disagree on it if two put it in opposite orders, each by more than any stated margin, and it's otherwise too close to tell if one is within that margin. Signs are counted likewise. A percentage is null where the mean size is within the margin. Agreement between methods doesn't show that they're right.", "quantities": [{"quantity": "the specific resistance at 300 K, in fΩ m²", "methods_and_checks": [{"for": ["Co (hcp)"], "about": "The resistance leaves out the perfect crystals' ballistic one. In a magnet each spin's resistance is found alone, and the two are combined in parallel. This method missed its lab check. As a share of what measured polycrystals show for each boundary crossed, which is itself uncertain by up to twofold, the median resistance of clean coincidence boundaries was about 90% in Al, 20% in Cu and 20% in Ni. Against less certain measurements it was about 50% in Au and 80% in Mo. Aluminium's coherent twin resisted 9 times as much as in its one measurement, in each of two programs. Earlier studies by this method missed too, as real boundaries in bulk metals resisted more than the calculated ones."}, {"for": ["Hf (hcp)", "Os (hcp)", "Re (hcp)"], "about": "Landauer transmission from plane-wave DFT, in r²SCAN, PBEsol, LAK (the meta-GGA of Lebeda, Aschebrock and Kümmel) and PBEsol+SOC (with spin–orbit coupling), across one flat, ordered boundary that r²SCAN relaxed from potentials' proposals. The resistance leaves out the perfect crystals' ballistic one. This method missed its lab check. As a share of what measured polycrystals show for each boundary crossed, which is itself uncertain by up to twofold, the median resistance of clean coincidence boundaries was about 90% in Al, 20% in Cu and 20% in Ni. Against less certain measurements it was about 50% in Au and 80% in Mo. Aluminium's coherent twin resisted 9 times as much as in its one measurement, in each of two programs. Earlier studies by this method missed too, as real boundaries in bulk metals resisted more than the calculated ones."}, {"for": ["Ru (hcp)", "Zr (hcp)"], "about": "Landauer transmission from plane-wave DFT, in r²SCAN, PBEsol and LAK (the meta-GGA of Lebeda, Aschebrock and Kümmel), across one flat, ordered boundary that r²SCAN relaxed from potentials' proposals. The resistance leaves out the perfect crystals' ballistic one. This method missed its lab check. As a share of what measured polycrystals show for each boundary crossed, which is itself uncertain by up to twofold, the median resistance of clean coincidence boundaries was about 90% in Al, 20% in Cu and 20% in Ni. Against less certain measurements it was about 50% in Au and 80% in Mo. Aluminium's coherent twin resisted 9 times as much as in its one measurement, in each of two programs. Earlier studies by this method missed too, as real boundaries in bulk metals resisted more than the calculated ones."}, {"for": ["Ti (hcp)"], "about": "Landauer transmission from plane-wave DFT, in r²SCAN, PBEsol and LDA, across one flat, ordered boundary that r²SCAN relaxed from potentials' proposals. The resistance leaves out the perfect crystals' ballistic one. This method missed its lab check. As a share of what measured polycrystals show for each boundary crossed, which is itself uncertain by up to twofold, the median resistance of clean coincidence boundaries was about 90% in Al, 20% in Cu and 20% in Ni. Against less certain measurements it was about 50% in Au and 80% in Mo. Aluminium's coherent twin resisted 9 times as much as in its one measurement, in each of two programs. Earlier studies by this method missed too, as real boundaries in bulk metals resisted more than the calculated ones."}], "members": [{"member": "Co (hcp)"}, {"member": "Hf (hcp)", "r²SCAN": 2.67, "PBEsol": 2.39, "LAK": 2.93, "PBEsol+SOC": 2.34}, {"member": "Os (hcp)", "r²SCAN": 0.835, "PBEsol": 0.821, "LAK": 0.892, "PBEsol+SOC": 0.877}, {"member": "Re (hcp)", "r²SCAN": 0.995, "PBEsol": 0.945, "LAK": 1.11, "PBEsol+SOC": 1.17}, {"member": "Ru (hcp)", "r²SCAN": 0.58, "PBEsol": 0.584, "LAK": 0.584}, {"member": "Ti (hcp)", "note": "In r²SCAN, PBEsol and LDA: the program warned of uncompensated moments. In PBEsol and LDA: the program warned of lost moment.", "r²SCAN": 3.27, "PBEsol": 2.6, "LDA": 2.49}, {"member": "Zr (hcp)", "note": "The bicrystal in which it was searched was distorted even in its grains' middles, so thicker grains may have another form.", "r²SCAN": 2.51, "PBEsol": 2.36, "LAK": 2.77}]}]}